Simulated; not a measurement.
{"film": "amorphous InGaZnO₄", "defect": "one added H", "method": "Plane-wave PAW DFT in VASP 6.6.1, with the potentials In_d, Ga_d_GW, Zn, O and H, at 450 eV, in a periodic amorphous cell of about 72 metal atoms, made self-consistent at the one k-point (¼, ¼, ¼). Each run begins with a rough one in PBEsol, which in a charged cell gives a BRMIX warning, as it starts from neutral atoms. Every run is a single point at a structure that r²SCAN relaxed in our DFT code, in a cell that a learned potential had quenched. A defect's structure is a minimum from a search about one site. It needn't be the lowest there, nor its charge the stable one. The cell has one defect for about 100 O, and a uniform background cancels any charge. Its O are matched to the perfect film's by the least movement, which also names any vacant site, and a distance from the defect is from the nearest of that site and its H. The O K edge is the absorption of X-rays by one O's 1s electron, in the dipole approximation, as the mean of three polarisations. The cell is made self-consistent, without spin, with a whole 1s electron or half of one taken from that O and from the cell, in the meta-GGA r²SCAN or LAK. With that density held, the empty levels are found at four special k-points. A line's energy is its level, plus the cost in total energy of the whole hole in the same functional, plus one constant for each method, which puts crystalline ZnO's highest peak at 537.6 eV, the median of seven published spectra, which span 1.1 eV. Lines are Gaussians, 1 eV wide at half height, and there are no vibrations or excitations of a second electron. Everything is for 528 to 548 eV. The edge is where the cross-section first reaches 0.25 Mb, the mean energy is weighted by it, and a peak is a maximum that stands out by 3% of the highest. An initial-state shift is the depth of r²SCAN's 1s level with no hole, less the mean in the perfect cell. For that, the levels of the half of the atoms that lie furthest from the defect are aligned with the perfect cell's. The O is the hydroxyl's, or at a vacancy the one within 4 Å whose level the vacancy changes most, up or down. It's compared with the O at the same site of the perfect film. A film's spectrum would be the mean over all its O. The initial-state shifts aren't corrected for the charged defect's periodic images or background. In, Ga and Zn count as bonded to O within 2.65, 2.35 and 2.5 Å, and to H within 2.45, 2.2 and 2.25, and H to O within 1.3.", "film's_making": "The film is modelled by 8 cubic, periodic and stoichiometric cells of 168 atoms, with no surface and no hydrogen of their own. A learned potential cooled each from a melt, at 10 K/ps from 1,900 to 700 K, at no pressure. r²SCAN relaxed the cells to zero pressure, though a cube keeps a shear stress of about 1 GPa, and aged them: it put a vacancy (neutral, and +2) or a proton at each O, or a hydride beside each metal atom, relaxed, undid that and relaxed again, and kept any form that was over 0.04 eV lower with no O–O or metal–metal bond. A wider search can still find lower ones. A sputtered or ALD film isn't made so, and its structure may differ.", "known_errors": "At three sites in r²SCAN with a whole hole, a 3×3×3 mesh in place of the four k-points changed the cross-section by 1% on average, and moved the edge and peaks by at most 0.1 eV, though a faint peak can come or go. No larger cell was tried, and no second code has repeated a spectrum.", "lab_check": "Six measured peaks of crystalline β-Ga₂O₃, In₂O₃ and Mg(OH)₂ were compared with our nearest ones. On the scale that we had fixed beforehand, from the highest peaks of ZnO and MgO, r²SCAN's with a whole hole were 1.0 eV off on average, or 30% of the peaks' spacing, which misses our bar of 15%. That matched different peaks of MgO, so after seeing the spectra we set the scale here on ZnO alone. On it the miss is 0.5 eV (15%) with a whole hole in either functional, which is no fresh test. Half a hole does as well on the oxides, but gives no separate first peak in the hydroxide. The heights weren't checked, and we found no measured spectrum of a film like these or of a defect.", "series": "O K edges: added H atoms in amorphous InGaZnO₄", "cell": {"name": "cell 8, site 114", "atoms_with_no_defect": "In24 Ga24 Zn24 O96", "side_Å": 12.92, "film's_density_g/cm³": 5.84}, "charge": "+1", "hydrogen_is": "a hydroxyl", "atoms_within_4_Å_of_the_defect_or_described_below,_by_their_numbers_in_this_cell,_xyz_in_Å": "H 168: 0.00 0.00 0.00; O 80: -0.70 -0.06 -0.66; O 147: 0.63 -2.45 -0.25; In 20: -1.48 1.89 -1.01; O 143: -0.28 2.55 0.55; In 22: -1.16 -2.05 -1.22; O 101: -1.14 0.37 2.49; Ga 40: -2.57 -0.12 1.53; Ga 28: 2.20 -1.81 -1.00; O 162: 3.14 -0.38 -0.22; O 125: 1.32 -1.33 -2.61; O 78: 0.25 1.72 -2.71; O 74: -3.00 1.21 0.30; O 119: -2.74 -1.71 0.54; O 150: 1.72 -0.98 2.64; Zn 59: -0.65 2.32 2.43; Ga 46: 3.12 -0.31 1.66; In 21: 1.29 -2.91 1.75; Ga 32: 1.07 0.23 -3.47; Ga 34: 1.12 3.55 0.03; Zn 69: -0.35 -0.97 3.62; O 114: 2.50 2.69 -0.84; O 100: -2.59 -1.32 -2.54; O 115: -0.60 -2.81 2.75", "O": "atom 80", "is": "a hydroxyl's O", "neighbours_(and_how_many_O_each_metal_has)": "In at 2.12 Å (6 O), In at 2.13 Å (6 O); H at 0.963 Å", "from_the_defect_Å": 0.96, "in_the_perfect_film": "Ga at 1.86 Å (4 O), In at 2.09 Å (5 O), In at 2.14 Å (6 O)", "moved_from_there_Å": 0.05, "initial-state_shift_in_r²SCAN_eV": -0.08, "of_which_the_change_from_the_perfect_film_eV": 0.71, "absorption_in_the_perfect_film": {"cross-section_in_Mb_at_every_0.5_eV_from_528_eV": {"r²SCAN, whole hole": "0.00 0.00 0.00 0.00 0.01 0.04 0.11 0.23 0.41 0.61 0.75 0.76 0.64 0.55 0.55 0.59 0.65 0.72 0.79 0.97 1.16 1.06 0.88 0.70 0.53 0.51 0.55 0.50 0.43 0.40 0.37 0.34 0.31 0.30 0.32 0.34 0.37 0.37 0.35 0.33 0.30", "r²SCAN, half a hole": "0.00 0.00 0.00 0.01 0.04 0.08 0.15 0.26 0.41 0.58 0.71 0.73 0.63 0.54 0.55 0.58 0.64 0.71 0.81 1.06 1.24 1.31 1.20 0.89 0.74 0.77 0.78 0.69 0.59 0.51 0.46 0.42 0.39 0.39 0.40 0.41 0.42 0.42 0.41 0.37 0.36", "LAK, whole hole": "0.00 0.00 0.00 0.00 0.01 0.04 0.11 0.23 0.41 0.60 0.73 0.73 0.63 0.54 0.55 0.59 0.63 0.71 0.78 0.95 1.10 0.99 0.83 0.66 0.51 0.50 0.53 0.49 0.42 0.41 0.39 0.34 0.30 0.30 0.34 0.37 0.37 0.35 0.33 0.30 0.27"}, "peaks_in_eV_(and_Mb)": {"r²SCAN, whole hole": "533.2 (0.78), 538.0 (1.16), 541.0 (0.55), 546.2 (0.37)", "r²SCAN, half a hole": "533.3 (0.74), 538.5 (1.31), 540.8 (0.79)", "LAK, whole hole": "533.2 (0.75), 538.0 (1.10), 541.0 (0.53), 545.9 (0.38)"}, "edge_eV": {"r²SCAN, whole hole": 531.57, "r²SCAN, half a hole": 531.46, "LAK, whole hole": 531.56}, "mean_energy_eV": {"r²SCAN, whole hole": 538.6, "r²SCAN, half a hole": 538.92, "LAK, whole hole": 538.59}}, "absorption_with_the_defect": {"cross-section_in_Mb_at_every_0.5_eV_from_528_eV": {"r²SCAN, whole hole": "0.00 0.00 0.00 0.00 0.00 0.00 0.00 0.01 0.03 0.09 0.24 0.50 0.89 1.25 1.19 0.90 0.64 0.50 0.49 0.56 0.69 0.84 0.97 1.01 0.95 0.87 0.75 0.64 0.59 0.49 0.38 0.37 0.45 0.51 0.58 0.59 0.52 0.44 0.41 0.40 0.34", "r²SCAN, half a hole": "0.00 0.00 0.00 0.00 0.00 0.00 0.00 0.02 0.04 0.09 0.17 0.30 0.46 0.58 0.66 0.82 0.91 0.74 0.58 0.58 0.70 0.84 0.95 1.04 1.14 1.14 1.00 0.93 0.84 0.63 0.49 0.48 0.52 0.58 0.69 0.76 0.70 0.59 0.56 0.48 0.39", "LAK, whole hole": "0.00 0.00 0.00 0.00 0.00 0.00 0.00 0.01 0.04 0.13 0.34 0.63 1.01 1.23 1.03 0.76 0.57 0.46 0.47 0.53 0.67 0.82 0.93 0.97 0.91 0.85 0.75 0.64 0.58 0.49 0.39 0.38 0.46 0.53 0.57 0.57 0.50 0.42 0.39 0.38 0.33"}, "peaks_in_eV_(and_Mb)": {"r²SCAN, whole hole": "534.6 (1.28), 539.4 (1.02), 545.3 (0.60)", "r²SCAN, half a hole": "535.9 (0.91), 540.2 (1.17), 545.5 (0.77)", "LAK, whole hole": "534.5 (1.23), 539.4 (0.97), 545.2 (0.58)"}, "edge_eV": {"r²SCAN, whole hole": 533.03, "r²SCAN, half a hole": 533.33, "LAK, whole hole": 532.83}, "mean_energy_eV": {"r²SCAN, whole hole": 539.56, "r²SCAN, half a hole": 540.39, "LAK, whole hole": 539.49}}, "change_from_the_perfect_film_eV": {"edge": {"r²SCAN, whole hole": 1.46, "r²SCAN, half a hole": 1.88, "LAK, whole hole": 1.27}, "mean energy": {"r²SCAN, whole hole": 0.96, "r²SCAN, half a hole": 1.47, "LAK, whole hole": 0.9}}, "run_times": ["r²SCAN ground state, with core levels and field gradients, in VASP, 2 runs (168 to 169 atoms): 472 to 492 s each on 16 vCPUs (AMD EPYC, Intel Xeon).", "r²SCAN single point with a core hole, and its absorption at that density, in VASP, 2 runs (168 to 169 atoms): 1,967 to 3,080 s each on 16 vCPUs (AMD EPYC, Intel Xeon).", "r²SCAN single point with half a core hole, and its absorption at that density, in VASP, 2 runs (168 to 169 atoms): 1,879 to 2,624 s each on 16 vCPUs (AMD EPYC, Intel Xeon).", "LAK single point with a core hole, and its absorption at that density, in VASP, 2 runs (168 to 169 atoms): 2,451 to 2,993 s each on 16 vCPUs (AMD EPYC).", "LAK ground state, with core levels and field gradients, in VASP, 2 runs (168 to 169 atoms): 908 to 1,145 s each on 16 vCPUs (AMD EPYC)."]}